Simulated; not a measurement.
{"what": "The passage of one Re atom through monolayer 1H-MoS₂ with O in place of one S of the upper face.", "series": ["Metals through monolayer 1H-MoS₂ with O in place of one S of the upper face (the metal changes)", "Re through openings in monolayer 1H-MoS₂ (the opening changes)", "Re through sheets with O in place of one chalcogen of the upper face (the sheet changes)"], "method": "Plane-wave PAW DFT in our DFT code, with a smooth cutoff about 540 eV, Gaussian smearing of 0.01 eV, a dipole correction and a search for lower electronic states at each minimum and top. Structures, and every value that names no other method, are from r²SCAN+rVV10 on Γ alone, at its own lattice constant. The values of HSE06+rVV10, rev-vdW-DF2, RPBE are single points at those structures, and not their own minima or saddles. HSE06's rVV10 has our DFT code's own fitted damping. RPBE has no dispersion. Each value under energies includes the change that r²SCAN+rVV10 gave on a Γ-centred 3×3 k-mesh. The periodic cell is neutral, with one guest, and the sheet free-standing, with no substrate, metal film or field. Energies are static, with no zero-point or thermal terms, and with collinear spin and no spin–orbit coupling.", "search": "The learned potential PET-MAD-S 1.6 proposed the structures: it dropped the atom on up to ten spots of each face (or of one, where they're alike) and put it at 16 random places in the sheet, all within 2.4 Å of the defect's middle, and relaxed 14 ways through, of which 3 had their minima relaxed in DFT. The minima and tops given here were then relaxed in r²SCAN+rVV10, with every atom free and the cell fixed, the tops by a climbing elastic band. The atom was also dropped into the widest channel in r²SCAN+rVV10 itself. The path is the lowest over all those hops, which may be joined through copies by symmetry. Hops that looked far lower than the highest weren't climbed. No search was made for a path on which one of the sheet's atoms goes on in the guest's place, so a lower route may exist. Bands were split at their relaxed dips, which then count as stops.", "lab_check": "The barriers are unchecked, as we found no measured one for a metal's passage through a known opening. Against related measurements, mostly on supported sheets or bulk crystals, r²SCAN+rVV10 missed two of our marks. Taking a top under the free atom's energy plus 0.3 eV as passable, it gave 4 of 5 reported outcomes (3 of them inferred with DFT's help), but not the only one that was blocked, Au at bilayer silica. For K on graphene it gave a binding 46% (0.46 eV) stronger, and a height just over 7% lower, than those on graphite, against marks of 25% and 7%. It met our marks on 6 bond lengths in graphene's holes (1.2% off on average; 4 are EXAFS fits of N-doped carbon powders) and on adatoms' sites and magnetism (5 of 6 right, but not Co's site).", "known_errors": "The search can miss a lower path or minimum. A second one, with other random starts and twice the effort, moved 5 of 58 random cases' barriers by over 0.1 eV: one down by 0.4 eV (53%), and four up by 8 to 14%. Another learned potential led DFT to a barrier over 0.1 eV lower in 2 of 27 (by 4 to 5%), and to such a deeper minimum in 1 of 28 (by 7% of its binding). Cells about twice as large moved 10 barriers by 0.05 eV on average (1.5% of their mean, but 45% of the smallest), and their binding energies by up to 7%, though the cases that depend most on the k-mesh weren't among them. In 4 cases VASP, on the same structures, differed by up to 0.02 eV in the barrier (at most 8%) and up to 0.13 eV in the binding energy (29% of that one).", "definitions": "A minimum counts if the guest has pulled none of the sheet's atoms from its place and lies within 3.2 Å of the defect's axis, or else only where no other was found. A landing is the lowest such one that an atom dropped from that side relaxed into, which can lie within the sheet, or at which the proposed paths stopped at over 2.1 Å from the middle on that side, if the way from there has the same top. A barrier is the path's top over that landing, so it leaves out the energy to get away again afterwards. The binding energy is the free atom's and the empty sheet's, less that of the deepest minimum that counts, which needn't lie on the path. A height is over the sheet's middle plane, as that lies about the atom. The solid metal is hcp Re. Where the atom slides on from such a landing, over humps of under 0.1 eV, to a minimum that still lies over 0.2 Å on its side, that is the landing instead.", "empty_sheet": {"cell": "Mo27S53O1", "unstrained_lattice_constant_A": 3.172, "faces_are_alike": false, "widest_straight_channel_radius_to_the_nuclei_A": 1.78, "cell_moment_muB": {"r²SCAN+rVV10": 0.0, "HSE06+rVV10": 0.0, "rev-vdW-DF2": 0.0, "RPBE": 0.0}, "highest_filled_and_lowest_empty_level_from_the_upper_vacuum_eV": {"r²SCAN+rVV10": [-6.13, -4.46], "HSE06+rVV10": [-6.46, -4.34]}, "about": "This is the lowest form that was found from starts near the plain cut. One whose atoms have hopped to other sites could be lower.", "largest_move_as_the_opening_relaxed_A": 0.18}, "free_atom_moment_muB": {"r²SCAN+rVV10": 5.0, "HSE06+rVV10": 5.0, "rev-vdW-DF2": 5.0, "RPBE": 5.0}, "outcome": "From below the atom can stop at a height of -2.8 Å, but a way that never rises more than 0.1 eV above that leads on to a minimum that is 1.85 eV lower, in r²SCAN+rVV10 on the coarser k-mesh, if the spin changes freely. So that minimum is taken as the landing. A trap lies on the path, out of which the atom has to climb about 2.4 eV in r²SCAN+rVV10, more than the barrier from above.", "energies": {"barrier_from_above_eV": {"r²SCAN+rVV10": 1.57, "HSE06+rVV10": 1.05, "rev-vdW-DF2": 1.59, "RPBE": 1.75}, "barrier_from_below_eV": {"r²SCAN+rVV10": 3.21, "HSE06+rVV10": 2.75, "rev-vdW-DF2": 3.08, "RPBE": 3.27}, "binding_energy_eV": {"r²SCAN+rVV10": 3.47, "HSE06+rVV10": 3.25, "rev-vdW-DF2": 3.58, "RPBE": 2.5}, "top_over_the_free_atom_eV": {"r²SCAN+rVV10": -0.27, "HSE06+rVV10": -0.49, "rev-vdW-DF2": -0.5, "RPBE": 0.77}, "deepest_minimum_over_the_solid_metal_eV": {"r²SCAN+rVV10": 4.49}, "top_over_the_solid_metal_eV": {"r²SCAN+rVV10": 7.69}, "deepest_minimum_over_an_adatom_on_the_perfect_sheet_eV": {"r²SCAN+rVV10": -1.78, "HSE06+rVV10": -1.93, "rev-vdW-DF2": -1.72, "RPBE": -1.53}, "top_over_an_adatom_on_the_perfect_sheet_eV": {"r²SCAN+rVV10": 1.43, "HSE06+rVV10": 0.83, "rev-vdW-DF2": 1.36, "RPBE": 1.74}}, "landing_from_above": {"height_A": 1.79, "nearest_neighbours_A": {"O": [2.03], "S": [2.21, 2.21], "Mo": [2.64, 2.69, 2.69]}, "guest_hirshfeld_moment_muB": 0.7, "guest_bader_charge_e": 0.68, "sheet_bonds_opened": ["Mo–S from 2.41 to 3.24 Å", "Mo–S from 2.41 to 3.23 Å"], "largest_move_of_a_sheet_atom_A": 0.64, "cell_moment_muB": {"r²SCAN+rVV10": 1.0, "HSE06+rVV10": 1.0, "rev-vdW-DF2": 1.0, "RPBE": 1.0}, "highest_filled_and_lowest_empty_level_from_the_upper_vacuum_eV": {"r²SCAN+rVV10": [-5.24, -4.67], "HSE06+rVV10": [-5.59, -4.42]}}, "landing_from_below": {"nearest_neighbours_A": {"S": [2.23, 2.23, 2.25], "Mo": [2.24]}, "guest_hirshfeld_moment_muB": 0.29, "guest_bader_charge_e": 0.71, "sheet_bonds_opened": ["Mo–S from 2.41 to 3.43 Å", "Mo–S from 2.40 to 3.63 Å", "Mo–S from 2.40 to 3.63 Å"], "largest_move_of_a_sheet_atom_A": 1.09, "cell_moment_muB": {"r²SCAN+rVV10": 1.0, "HSE06+rVV10": 1.0, "rev-vdW-DF2": 1.0, "RPBE": 1.0}, "highest_filled_and_lowest_empty_level_from_the_upper_vacuum_eV": {"r²SCAN+rVV10": [-4.95, -4.53], "HSE06+rVV10": [-5.37, -4.32]}}, "top_of_the_path": {"height_A": -0.29, "nearest_neighbours_A": {"O": [1.97], "S": [2.28, 2.4, 2.7], "Mo": [2.33, 2.67, 2.84, 2.96]}, "guest_hirshfeld_moment_muB": 0.46, "guest_bader_charge_e": 0.79, "sheet_bonds_opened": ["Mo–O from 2.06 to 3.78 Å", "Mo–S from 2.41 to 4.37 Å"], "sheet_bonds_made": ["Mo–S from 4.07 to 2.53 Å", "Mo–S from 4.02 to 2.55 Å"], "largest_move_of_a_sheet_atom_A": 1.65, "cell_moment_muB": {"r²SCAN+rVV10": 1.0, "HSE06+rVV10": 1.0, "rev-vdW-DF2": 1.0, "RPBE": 1.0}, "highest_filled_and_lowest_empty_level_from_the_upper_vacuum_eV": {"r²SCAN+rVV10": [-5.08, -4.65], "HSE06+rVV10": [-5.38, -4.52]}, "energy_of_bending_the_sheet_alone_eV": 7.42}, "path": {"about": "From above to below, in r²SCAN+rVV10, without the finer mesh. Energies count from the landing from above, and the images' include the smearing's entropy.", "steps": [{"minimum_eV": 0.0, "height_A": 1.79, "nearest_neighbours_A": {"O": [2.03], "S": [2.21, 2.21], "Mo": [2.64, 2.69, 2.69]}}, {"hop": "climbed", "top_eV": 0.44, "images_height_A": [1.79, 1.82, 2.12, 1.68, 1.39], "images_eV": [0.0, 0.29, 0.2, 0.44, -0.82], "images_cell_moment_muB": [1.0, 1.0, 3.0, 1.0, 1.0], "its_dips_relaxed": [{"minimum_eV": 0.16, "height_A": 2.24, "nearest_neighbours_A": {"O": [2.08], "S": [2.17, 2.35], "Mo": [2.53]}}]}, {"minimum_eV": -0.82, "height_A": 1.39, "nearest_neighbours_A": {"O": [1.96], "Mo": [2.26, 2.75, 2.84], "S": [2.3, 2.47, 2.51]}}, {"hop": "climbed", "top_eV": 1.54, "images_height_A": [1.39, 1.18, 0.95, 0.92, 0.48, -0.05], "images_eV": [-0.82, -0.05, 0.72, 1.1, 1.54, 1.14], "images_cell_moment_muB": [1.0, 1.0, 1.0, 1.0, 1.0, 1.0]}, {"minimum_eV": 1.14, "height_A": -0.05, "nearest_neighbours_A": {"O": [1.99], "Mo": [2.2, 2.52, 2.62, 3.17], "S": [2.32, 2.46, 2.55]}}, {"hop": "climbed", "top_eV": 1.55, "images_height_A": [-0.05, -0.29, -0.56, -0.31, -0.18, -0.13], "images_eV": [1.14, 1.55, 1.07, 0.28, -0.22, -1.35], "images_cell_moment_muB": [1.0, 1.0, 1.0, 1.0, 1.0, 1.0]}, {"minimum_eV": -1.35, "height_A": -0.13, "nearest_neighbours_A": {"O": [2.02], "S": [2.34, 2.38, 2.38, 2.39], "Mo": [2.68, 2.96, 3.0, 3.08, 3.13, 3.21]}}, {"hop": "climbed", "top_eV": 0.31, "images_height_A": [-0.13, -0.17, -0.32, -0.31, -0.33], "images_eV": [-1.35, -0.73, -0.18, 0.31, 0.13], "images_cell_moment_muB": [1.0, 1.0, 1.0, 1.0, 1.0]}, {"minimum_eV": 0.13, "height_A": -0.33, "nearest_neighbours_A": {"O": [2.01], "Mo": [2.21, 2.88, 2.88, 3.23, 3.24], "S": [2.35, 2.35, 2.43]}}, {"hop": "climbed", "top_eV": 0.23, "images_height_A": [-0.33, -0.42, -0.53, -1.38, -1.51], "images_eV": [0.13, 0.23, 0.06, -1.32, -1.66], "images_cell_moment_muB": [1.0, 1.0, 1.0, 1.0, 1.0]}, {"minimum_eV": -1.66, "nearest_neighbours_A": {"S": [2.23, 2.23, 2.25], "Mo": [2.24]}}], "crosses_this_far_from_the_axis_A": 1.4, "higher_paths_tops_eV": [1.66, 1.75, 1.86]}, "structures": {"about": "Cartesian positions in Å, from r²SCAN+rVV10, of the guest and of 24 of the sheet's atoms about its way.", "cell": [[14.276, 8.242, 0.0], [-14.276, 8.242, 0.0], [0.0, 0.0, 17.0]], "empty": ["Mo 3.16 -1.82 -0.02", "Mo 1.52 0.88 -0.08", "S 3.10 0.01 1.53", "S 3.17 0.01 -1.58", "S -4.75 2.74 1.57", "Mo -1.52 0.88 -0.08", "O 0.00 0.00 1.00", "S 0.00 0.00 -1.73", "Mo -3.17 3.65 0.00", "S -1.55 2.68 1.53", "S -1.60 2.74 -1.58", "Mo 0.00 3.64 -0.02", "S 1.55 2.68 1.53", "S 1.60 2.74 -1.58", "Mo -1.57 -4.56 0.00", "Mo -3.16 -1.82 -0.02", "S -1.54 -2.68 1.53", "S -1.57 -2.75 -1.58", "Mo 0.00 -1.75 -0.08", "S 1.54 -2.68 1.53", "S 1.57 -2.75 -1.58", "Mo -4.74 0.92 0.00", "S -3.10 0.01 1.53", "S -3.17 0.01 -1.58"], "landing_from_above": ["Re -1.45 -0.84 1.85", "Mo 3.19 -1.82 -0.11", "Mo 1.65 0.95 -0.17", "S 3.16 0.02 1.44", "S 3.26 0.02 -1.68", "S -4.75 2.78 1.59", "Mo -1.33 0.90 -0.21", "O 0.15 0.09 1.00", "S 0.15 0.09 -1.84", "Mo -3.15 3.63 0.01", "S -1.49 2.65 1.46", "S -1.61 2.78 -1.66", "Mo 0.02 3.67 -0.11", "S 1.60 2.73 1.44", "S 1.65 2.81 -1.68", "Mo -1.61 -4.58 0.11", "Mo -3.28 -1.89 0.28", "S -1.75 -3.02 2.03", "S -1.67 -2.70 -1.38", "Mo 0.11 -1.60 -0.21", "S 1.55 -2.61 1.46", "S 1.60 -2.79 -1.66", "Mo -4.77 0.90 0.11", "S -3.49 0.00 2.03", "S -3.18 -0.09 -1.38"], "landing_from_below": ["Re -1.67 0.96 -1.20", "Mo 3.19 -1.84 -0.06", "Mo 1.63 0.86 -0.10", "S 3.16 -0.02 1.50", "S 3.24 0.00 -1.62", "S -4.76 2.75 1.49", "Mo -1.39 0.80 1.01", "O 0.26 -0.15 1.07", "S 0.19 -0.11 -1.89", "Mo -3.19 3.72 -0.04", "S -1.61 2.98 1.72", "S -1.56 3.11 -1.79", "Mo 0.01 3.70 0.00", "S 1.57 2.67 1.51", "S 1.60 2.76 -1.56", "Mo -1.58 -4.57 0.01", "Mo -3.20 -1.86 -0.01", "S -1.53 -2.69 1.51", "S -1.59 -2.77 -1.56", "Mo 0.07 -1.84 -0.10", "S 1.60 -2.73 1.50", "S 1.62 -2.81 -1.63", "Mo -4.82 0.90 -0.05", "S -3.40 -0.10 1.72", "S -3.47 -0.21 -1.80"], "top_of_the_path": ["Re -1.19 0.29 -0.35", "Mo 3.24 -1.91 -0.10", "Mo 1.62 0.74 -0.17", "S 3.15 -0.08 1.47", "S 3.29 -0.05 -1.65", "S -4.72 2.75 1.65", "Mo -2.84 1.83 0.23", "O 0.22 -0.29 0.90", "S 0.32 -0.24 -1.98", "Mo -3.15 4.22 0.11", "S -1.68 3.15 1.79", "S -1.66 2.94 -1.48", "Mo -0.04 3.69 0.07", "S 1.50 2.56 1.51", "S 1.51 2.71 -1.55", "Mo -1.53 -4.61 -0.07", "Mo -3.13 -1.92 -0.07", "S -1.44 -2.76 1.43", "S -1.55 -2.86 -1.68", "Mo 0.19 -1.99 -0.23", "S 1.66 -2.80 1.45", "S 1.77 -2.92 -1.72", "Mo -5.01 0.68 0.11", "S -3.03 -0.14 1.57", "S -3.22 -0.08 -1.56"]}, "run_times": ["relaxation with r²SCAN+rVV10 in our DFT code (3 atoms): 6 s on 8 vCPUs (AMD EPYC).", "starting structures, relaxed by the learned potential PET-MAD-S 1.6 (81 atoms): 47 s on 4 vCPUs (AMD EPYC).", "r²SCAN+rVV10 relaxations in our DFT code, with searches for lower electronic states, 26 runs (81 to 82 atoms): 110 to 1,598 s each on 16 vCPUs (AMD EPYC, AMD EPYC 9755, Intel Xeon, Intel Xeon 6975P-C).", "a search for resting places and paths, by the learned potential PET-MAD-S 1.6 (82 atoms): 1,754 s on 8 vCPUs (Intel Xeon).", "r²SCAN+rVV10 climbing elastic band in our DFT code, with a search for lower electronic states at its top, 15 runs (82 atoms): 1,366 to 3,948 s each on 16 vCPUs (AMD EPYC, Intel Xeon, Intel Xeon 6975P-C, Intel Xeon Platinum 8488C).", "single points in our DFT code, with searches for lower electronic states, by r²SCAN+rVV10, rev-vdW-DF2, RPBE, 5 runs (1 to 82 atoms): 138 to 5,035 s each on 16 vCPUs (AMD EPYC, Intel Xeon).", "HSE06+rVV10 single point in our DFT code, started from r²SCAN+rVV10's, with searches for lower electronic states, 4 runs (1 to 82 atoms): 16 to 64 s each on one H100.", "single points in our DFT code, with searches for lower electronic states, by r²SCAN+rVV10 (81 atoms): 471 s on 16 vCPUs (Intel Xeon).", "HSE06+rVV10 single point in our DFT code, started from r²SCAN+rVV10's, with searches for lower electronic states (81 atoms): 45 s on one H200.", "r²SCAN+rVV10 relaxation of the solid metal in our DFT code (2 atoms): 21 s on 8 vCPUs (AMD EPYC 9755)."]}